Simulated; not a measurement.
{"formula": "Sr3W2O9", "space_group": "C2/c", "property": "shifts of the vibrations at Γ with pressure", "method": {"name": "harmonic modes at Γ, from force constants by perturbation theory in r²SCAN, in cells with 2% less and more volume, with the shape and atoms relaxed", "program": "The DFT code, with our own scripts for the modes and their slopes", "known_error": "In our tests on 14 insulators without moments, half of 62 measured slopes, all under 10 cm⁻¹ per GPa, were met within 0.4, and nine in ten within 1.1."}, "notes": ["A Grüneisen parameter is −d ln ν/d ln V, and a slope is that times the frequency over the bulk modulus, both at zero pressure and 0 K.", "Under 50 cm⁻¹ neither a Grüneisen parameter nor a slope counts as a value, since a small error in the forces can change them much.", "In our tests, two codes' Grüneisen parameters differed by up to 0.15 for lines above 170 cm⁻¹, and mostly by up to 0.4 for those from 90 to 150, and none under 90 was compared. For a line near 90 cm⁻¹ that pressure softens fast, they were −5.9 and −4.4.", "Polar modes are taken at their transverse frequencies.", "The cell's angles change too, so the axes' changes needn't add up to the volume's.", "The values leave out spin–orbit coupling.", "The remaining notes are on the crystal's structure and ground state.", "The measured crystal that matches it was made under high pressure, and may be only metastable at normal pressure.", "In a wide-gap oxide of Ti, V, Nb, Ta, Mo or W, the gap in r²SCAN is typically 0 to 15% below the measured edge of absorption, by our tests."], "values": {"highest_mode_slope_cm-1_per_GPa": 4.6, "highest_mode_gruneisen_parameter": 0.55, "least_gruneisen_parameter_of_modes_from_50_cm-1": null, "modes": [{"frequency_cm-1": 31, "symmetry": "Bg", "allowed_in": "Raman", "gruneisen_parameter": null, "slope_cm-1_per_GPa": null, "kinetic_energy_and_motion": "O 53%, W 31%, Sr 16%"}, {"frequency_cm-1": 50, "symmetry": "Ag", "allowed_in": "Raman", "gruneisen_parameter": null, "slope_cm-1_per_GPa": null, "kinetic_energy_and_motion": "W 46%, O 41%"}, {"frequency_cm-1": 54, "symmetry": "Bu", "allowed_in": "infrared", "gruneisen_parameter": null, "slope_cm-1_per_GPa": null, "kinetic_energy_and_motion": "O 73%, Sr 18%"}, {"frequency_cm-1": 81, "symmetry": "Au", "allowed_in": "infrared", "gruneisen_parameter": -2.3, "slope_cm-1_per_GPa": -1.8, "kinetic_energy_and_motion": "Sr 50%, O 36%"}, {"frequency_cm-1": 83, "symmetry": "Bu", "allowed_in": "infrared", "gruneisen_parameter": 3.2, "slope_cm-1_per_GPa": 2.5, "kinetic_energy_and_motion": "Sr 58%, O 21%, W 21%"}, {"frequency_cm-1": 84, "symmetry": "Bg", "allowed_in": "Raman", "gruneisen_parameter": 2.6, "slope_cm-1_per_GPa": 2.0, "kinetic_energy_and_motion": "W 44%, O 36%, Sr 20%"}, {"frequency_cm-1": 93, "symmetry": "Ag", "allowed_in": "Raman", "gruneisen_parameter": 0.3, "slope_cm-1_per_GPa": 0.3, "kinetic_energy_and_motion": "O 57%, Sr 36%"}, {"frequency_cm-1": 94, "symmetry": "Au", "allowed_in": "infrared", "gruneisen_parameter": 0.5, "slope_cm-1_per_GPa": 0.4, "kinetic_energy_and_motion": "O 51%, Sr 41%"}, {"frequency_cm-1": 101, "symmetry": "Bg", "allowed_in": "Raman", "gruneisen_parameter": 1.4, "slope_cm-1_per_GPa": 1.3, "kinetic_energy_and_motion": "W 52%, Sr 28%, O 21%"}, {"frequency_cm-1": 107, "symmetry": "Ag", "allowed_in": "Raman", "gruneisen_parameter": 1.9, "slope_cm-1_per_GPa": 1.9, "kinetic_energy_and_motion": "Sr 70%, O 23%"}, {"frequency_cm-1": 112, "symmetry": "Bu", "allowed_in": "infrared", "gruneisen_parameter": 2.2, "slope_cm-1_per_GPa": 2.4, "kinetic_energy_and_motion": "Sr 65%, W 27%"}, {"frequency_cm-1": 114, "symmetry": "Bg", "allowed_in": "Raman", "gruneisen_parameter": 2.5, "slope_cm-1_per_GPa": 2.7, "kinetic_energy_and_motion": "Sr 58%, W 32%"}, {"frequency_cm-1": 120, "symmetry": "Bg", "allowed_in": "Raman", "gruneisen_parameter": 1.7, "slope_cm-1_per_GPa": 1.9, "kinetic_energy_and_motion": "Sr 88%"}, {"frequency_cm-1": 126, "symmetry": "Au", "allowed_in": "infrared", "gruneisen_parameter": 3.1, "slope_cm-1_per_GPa": 3.7, "kinetic_energy_and_motion": "Sr 90%"}, {"frequency_cm-1": 126, "symmetry": "Bu", "allowed_in": "infrared", "gruneisen_parameter": 2.2, "slope_cm-1_per_GPa": 2.7, "kinetic_energy_and_motion": "Sr 86%"}, {"frequency_cm-1": 128, "symmetry": "Ag", "allowed_in": "Raman", "gruneisen_parameter": 1.6, "slope_cm-1_per_GPa": 2.0, "kinetic_energy_and_motion": "Sr 61%, W 21%, O 18%"}, {"frequency_cm-1": 128, "symmetry": "Bg", "allowed_in": "Raman", "gruneisen_parameter": 2.1, "slope_cm-1_per_GPa": 2.6, "kinetic_energy_and_motion": "Sr 55%, W 24%, O 21%"}, {"frequency_cm-1": 131, "symmetry": "Bu", "allowed_in": "infrared", "gruneisen_parameter": 3.0, "slope_cm-1_per_GPa": 3.7, "kinetic_energy_and_motion": "Sr 67%, O 26%"}, {"frequency_cm-1": 142, "symmetry": "Au", "allowed_in": "infrared", "gruneisen_parameter": 1.4, "slope_cm-1_per_GPa": 1.9, "kinetic_energy_and_motion": "Sr 55%, O 30%, W 16%"}, {"frequency_cm-1": 143, "symmetry": "Bu", "allowed_in": "infrared", "gruneisen_parameter": 2.6, "slope_cm-1_per_GPa": 3.5, "kinetic_energy_and_motion": "Sr 42%, O 35%, W 22%"}, {"frequency_cm-1": 143, "symmetry": "Bg", "allowed_in": "Raman", "gruneisen_parameter": 2.4, "slope_cm-1_per_GPa": 3.2, "kinetic_energy_and_motion": "Sr 90%"}, {"frequency_cm-1": 144, "symmetry": "Ag", "allowed_in": "Raman", "gruneisen_parameter": 1.5, "slope_cm-1_per_GPa": 2.1, "kinetic_energy_and_motion": "Sr 47%, O 45%"}, {"frequency_cm-1": 148, "symmetry": "Au", "allowed_in": "infrared", "gruneisen_parameter": 1.6, "slope_cm-1_per_GPa": 2.2, "kinetic_energy_and_motion": "Sr 53%, O 34%"}, {"frequency_cm-1": 148, "symmetry": "Ag", "allowed_in": "Raman", "gruneisen_parameter": 0.7, "slope_cm-1_per_GPa": 1.0, "kinetic_energy_and_motion": "Sr 76%, O 19%"}, {"frequency_cm-1": 152, "symmetry": "Ag", "allowed_in": "Raman", "gruneisen_parameter": 1.6, "slope_cm-1_per_GPa": 2.4, "kinetic_energy_and_motion": "Sr 51%, W 26%, O 23%"}, {"frequency_cm-1": 156, "symmetry": "Ag", "allowed_in": "Raman", "gruneisen_parameter": 2.3, "slope_cm-1_per_GPa": 3.4, "kinetic_energy_and_motion": "O 43%, Sr 31%, W 26%"}, {"frequency_cm-1": 156, "symmetry": "Au", "allowed_in": "infrared", "gruneisen_parameter": 2.0, "slope_cm-1_per_GPa": 3.0, "kinetic_energy_and_motion": "Sr 46%, W 35%, O 19%"}, {"frequency_cm-1": 162, "symmetry": "Bg", "allowed_in": "Raman", "gruneisen_parameter": 2.2, "slope_cm-1_per_GPa": 3.3, "kinetic_energy_and_motion": "Sr 56%, O 28%, W 16%"}, {"frequency_cm-1": 167, "symmetry": "Au", "allowed_in": "infrared", "gruneisen_parameter": 1.4, "slope_cm-1_per_GPa": 2.3, "kinetic_energy_and_motion": "O 80%"}, {"frequency_cm-1": 168, "symmetry": "Bg", "allowed_in": "Raman", "gruneisen_parameter": 0.8, "slope_cm-1_per_GPa": 1.3, "kinetic_energy_and_motion": "Sr 82%"}, {"frequency_cm-1": 168, "symmetry": "Bu", "allowed_in": "infrared", "gruneisen_parameter": 0.9, "slope_cm-1_per_GPa": 1.4, "kinetic_energy_and_motion": "Sr 78%"}, {"frequency_cm-1": 176, "symmetry": "Au", "allowed_in": "infrared", "gruneisen_parameter": 1.07, "slope_cm-1_per_GPa": 1.8, "kinetic_energy_and_motion": "W 51%, O 37%"}, {"frequency_cm-1": 183, "symmetry": "Bu", "allowed_in": "infrared", "gruneisen_parameter": 0.44, "slope_cm-1_per_GPa": 0.8, "kinetic_energy_and_motion": "O 59%, W 29%"}, {"frequency_cm-1": 185, "symmetry": "Ag", "allowed_in": "Raman", "gruneisen_parameter": 1.45, "slope_cm-1_per_GPa": 2.5, "kinetic_energy_and_motion": "W 49%, O 43%"}, {"frequency_cm-1": 191, "symmetry": "Bg", "allowed_in": "Raman", "gruneisen_parameter": 0.43, "slope_cm-1_per_GPa": 0.8, "kinetic_energy_and_motion": "O 81%, W 17%"}, {"frequency_cm-1": 198, "symmetry": "Bg", "allowed_in": "Raman", "gruneisen_parameter": 1.25, "slope_cm-1_per_GPa": 2.3, "kinetic_energy_and_motion": "O 97%"}, {"frequency_cm-1": 217, "symmetry": "Au", "allowed_in": "infrared", "gruneisen_parameter": -0.83, "slope_cm-1_per_GPa": -1.7, "kinetic_energy_and_motion": "O 52%, W 44%"}, {"frequency_cm-1": 218, "symmetry": "Ag", "allowed_in": "Raman", "gruneisen_parameter": 0.4, "slope_cm-1_per_GPa": 0.8, "kinetic_energy_and_motion": "O 53%, W 42%"}, {"frequency_cm-1": 229, "symmetry": "Bu", "allowed_in": "infrared", "gruneisen_parameter": 1.54, "slope_cm-1_per_GPa": 3.3, "kinetic_energy_and_motion": "O 99%"}, {"frequency_cm-1": 264, "symmetry": "Bg", "allowed_in": "Raman", "gruneisen_parameter": 0.55, "slope_cm-1_per_GPa": 1.4, "kinetic_energy_and_motion": "O 84%, W 15%"}, {"frequency_cm-1": 275, "symmetry": "Ag", "allowed_in": "Raman", "gruneisen_parameter": -0.14, "slope_cm-1_per_GPa": -0.4, "kinetic_energy_and_motion": "O 86%"}, {"frequency_cm-1": 281, "symmetry": "Bu", "allowed_in": "infrared", "gruneisen_parameter": 1.01, "slope_cm-1_per_GPa": 2.7, "kinetic_energy_and_motion": "O 81%, W 19%"}, {"frequency_cm-1": 287, "symmetry": "Au", "allowed_in": "infrared", "gruneisen_parameter": 0.69, "slope_cm-1_per_GPa": 1.9, "kinetic_energy_and_motion": "O 84%, W 16%"}, {"frequency_cm-1": 293, "symmetry": "Ag", "allowed_in": "Raman", "gruneisen_parameter": 0.0, "slope_cm-1_per_GPa": 0.0, "kinetic_energy_and_motion": "O 84%, W 16%"}, {"frequency_cm-1": 295, "symmetry": "Bg", "allowed_in": "Raman", "gruneisen_parameter": 0.18, "slope_cm-1_per_GPa": 0.5, "kinetic_energy_and_motion": "O 91%"}, {"frequency_cm-1": 306, "symmetry": "Au", "allowed_in": "infrared", "gruneisen_parameter": 0.08, "slope_cm-1_per_GPa": 0.2, "kinetic_energy_and_motion": "O 86%"}, {"frequency_cm-1": 308, "symmetry": "Ag", "allowed_in": "Raman", "gruneisen_parameter": 0.12, "slope_cm-1_per_GPa": 0.3, "kinetic_energy_and_motion": "O 99%"}, {"frequency_cm-1": 308, "symmetry": "Bu", "allowed_in": "infrared", "gruneisen_parameter": 0.31, "slope_cm-1_per_GPa": 0.9, "kinetic_energy_and_motion": "O 93%"}, {"frequency_cm-1": 319, "symmetry": "Au", "allowed_in": "infrared", "gruneisen_parameter": 0.17, "slope_cm-1_per_GPa": 0.5, "kinetic_energy_and_motion": "O 98%"}, {"frequency_cm-1": 323, "symmetry": "Bu", "allowed_in": "infrared", "gruneisen_parameter": -0.34, "slope_cm-1_per_GPa": -1.1, "kinetic_energy_and_motion": "O 74%, W 23%"}, {"frequency_cm-1": 377, "symmetry": "Ag", "allowed_in": "Raman", "gruneisen_parameter": 0.71, "slope_cm-1_per_GPa": 2.5, "kinetic_energy_and_motion": "O 91%"}, {"frequency_cm-1": 378, "symmetry": "Bg", "allowed_in": "Raman", "gruneisen_parameter": 0.8, "slope_cm-1_per_GPa": 2.9, "kinetic_energy_and_motion": "O 92%"}, {"frequency_cm-1": 388, "symmetry": "Au", "allowed_in": "infrared", "gruneisen_parameter": 0.89, "slope_cm-1_per_GPa": 3.3, "kinetic_energy_and_motion": "O 96%"}, {"frequency_cm-1": 394, "symmetry": "Bu", "allowed_in": "infrared", "gruneisen_parameter": 0.77, "slope_cm-1_per_GPa": 2.9, "kinetic_energy_and_motion": "O 97%"}, {"frequency_cm-1": 408, "symmetry": "Bg", "allowed_in": "Raman", "gruneisen_parameter": 0.35, "slope_cm-1_per_GPa": 1.4, "kinetic_energy_and_motion": "O 93%"}, {"frequency_cm-1": 425, "symmetry": "Au", "allowed_in": "infrared", "gruneisen_parameter": 0.54, "slope_cm-1_per_GPa": 2.2, "kinetic_energy_and_motion": "O 91%"}, {"frequency_cm-1": 429, "symmetry": "Bu", "allowed_in": "infrared", "gruneisen_parameter": 0.66, "slope_cm-1_per_GPa": 2.7, "kinetic_energy_and_motion": "O 99%"}, {"frequency_cm-1": 435, "symmetry": "Ag", "allowed_in": "Raman", "gruneisen_parameter": 0.74, "slope_cm-1_per_GPa": 3.1, "kinetic_energy_and_motion": "O 95%"}, {"frequency_cm-1": 438, "symmetry": "Bg", "allowed_in": "Raman", "gruneisen_parameter": 0.76, "slope_cm-1_per_GPa": 3.2, "kinetic_energy_and_motion": "O 99%"}, {"frequency_cm-1": 454, "symmetry": "Ag", "allowed_in": "Raman", "gruneisen_parameter": 0.31, "slope_cm-1_per_GPa": 1.4, "kinetic_energy_and_motion": "O 99%"}, {"frequency_cm-1": 454, "symmetry": "Bg", "allowed_in": "Raman", "gruneisen_parameter": 0.46, "slope_cm-1_per_GPa": 2.0, "kinetic_energy_and_motion": "O 100%"}, {"frequency_cm-1": 458, "symmetry": "Bu", "allowed_in": "infrared", "gruneisen_parameter": 0.55, "slope_cm-1_per_GPa": 2.4, "kinetic_energy_and_motion": "O 100%"}, {"frequency_cm-1": 458, "symmetry": "Au", "allowed_in": "infrared", "gruneisen_parameter": 0.4, "slope_cm-1_per_GPa": 1.7, "kinetic_energy_and_motion": "O 100%"}, {"frequency_cm-1": 575, "symmetry": "Bu", "allowed_in": "infrared", "gruneisen_parameter": 0.83, "slope_cm-1_per_GPa": 4.5, "kinetic_energy_and_motion": "O 100%; stretches W–O"}, {"frequency_cm-1": 575, "symmetry": "Bg", "allowed_in": "Raman", "gruneisen_parameter": 0.82, "slope_cm-1_per_GPa": 4.5, "kinetic_energy_and_motion": "O 99%; stretches W–O"}, {"frequency_cm-1": 585, "symmetry": "Ag", "allowed_in": "Raman", "gruneisen_parameter": null, "slope_cm-1_per_GPa": null, "kinetic_energy_and_motion": "O 98%; stretches W–O"}, {"frequency_cm-1": 586, "symmetry": "Au", "allowed_in": "infrared", "gruneisen_parameter": null, "slope_cm-1_per_GPa": null, "kinetic_energy_and_motion": "O 98%; stretches W–O"}, {"frequency_cm-1": 642, "symmetry": "Bu", "allowed_in": "infrared", "gruneisen_parameter": 0.88, "slope_cm-1_per_GPa": 5.3, "kinetic_energy_and_motion": "O 94%; stretches W–O"}, {"frequency_cm-1": 703, "symmetry": "Bg", "allowed_in": "Raman", "gruneisen_parameter": 0.95, "slope_cm-1_per_GPa": 6.3, "kinetic_energy_and_motion": "O 94%; stretches W–O"}, {"frequency_cm-1": 706, "symmetry": "Ag", "allowed_in": "Raman", "gruneisen_parameter": 0.91, "slope_cm-1_per_GPa": 6.1, "kinetic_energy_and_motion": "O 94%; stretches W–O"}, {"frequency_cm-1": 714, "symmetry": "Bu", "allowed_in": "infrared", "gruneisen_parameter": 0.93, "slope_cm-1_per_GPa": 6.3, "kinetic_energy_and_motion": "O 93%; stretches W–O"}, {"frequency_cm-1": 716, "symmetry": "Au", "allowed_in": "infrared", "gruneisen_parameter": 0.97, "slope_cm-1_per_GPa": 6.5, "kinetic_energy_and_motion": "O 93%; stretches W–O"}, {"frequency_cm-1": 726, "symmetry": "Bg", "allowed_in": "Raman", "gruneisen_parameter": 0.36, "slope_cm-1_per_GPa": 2.5, "kinetic_energy_and_motion": "O 92%; stretches W–O"}, {"frequency_cm-1": 727, "symmetry": "Ag", "allowed_in": "Raman", "gruneisen_parameter": 0.27, "slope_cm-1_per_GPa": 1.9, "kinetic_energy_and_motion": "O 93%; stretches W–O"}, {"frequency_cm-1": 739, "symmetry": "Au", "allowed_in": "infrared", "gruneisen_parameter": 0.23, "slope_cm-1_per_GPa": 1.6, "kinetic_energy_and_motion": "O 93%; stretches W–O"}, {"frequency_cm-1": 741, "symmetry": "Bu", "allowed_in": "infrared", "gruneisen_parameter": 0.18, "slope_cm-1_per_GPa": 1.3, "kinetic_energy_and_motion": "O 92%; stretches W–O"}, {"frequency_cm-1": 770, "symmetry": "Bg", "allowed_in": "Raman", "gruneisen_parameter": 0.59, "slope_cm-1_per_GPa": 4.3, "kinetic_energy_and_motion": "O 92%; stretches W–O"}, {"frequency_cm-1": 877, "symmetry": "Ag", "allowed_in": "Raman", "gruneisen_parameter": 0.41, "slope_cm-1_per_GPa": 3.4, "kinetic_energy_and_motion": "O 97%; stretches W–O"}, {"frequency_cm-1": 883, "symmetry": "Au", "allowed_in": "infrared", "gruneisen_parameter": 0.44, "slope_cm-1_per_GPa": 3.7, "kinetic_energy_and_motion": "O 96%; stretches W–O"}, {"frequency_cm-1": 888, "symmetry": "Bu", "allowed_in": "infrared", "gruneisen_parameter": 0.6, "slope_cm-1_per_GPa": 5.1, "kinetic_energy_and_motion": "O 100%; stretches W–O"}, {"frequency_cm-1": 895, "symmetry": "Bg", "allowed_in": "Raman", "gruneisen_parameter": 0.55, "slope_cm-1_per_GPa": 4.6, "kinetic_energy_and_motion": "O 99%; stretches W–O"}], "bulk_modulus_GPa": 106, "percent_change_of_axes_for_1_percent_of_volume": {"a": 0.25, "b": 0.39, "c": 0.35}}, "structure": {"cell": {"a": 9.666, "b": 5.585, "c": 13.778, "beta": 103.15}, "sites": [["Sr", "4e", 0, 0.2405, 0.25], ["Sr", "8f", 0.1036, 0.2517, 0.5629], ["W", "8f", 0.1988, 0.259, 0.844], ["O", "4e", 0, 0.7472, 0.25], ["O", "8f", 0.1163, 0.2061, 0.0906], ["O", "8f", 0.1202, 0.4829, 0.9124], ["O", "8f", 0.158, 0.0075, 0.4061], ["O", "8f", 0.2441, 0.4295, 0.2614]], "relaxed_in": "r²SCAN", "starting_structure": "a measured one from the Crystallography Open Database"}, "ground_state": {"method": "r²SCAN", "program": "dft", "energy_above_hull_meV_per_atom": 17, "magnetic_order": "none"}, "notes_on_the_results": {"notes": ["The lines at 54, 585 and 586 cm⁻¹ move too unevenly on the two sides to have a single slope. Squeezing and stretching give Grüneisen parameters of 3.05 and −0.53 at 54 cm⁻¹; 0.45 and 0.09 at 585 cm⁻¹; 0.39 and 0.01 at 586 cm⁻¹. Any other figure for such a line is the mean of the two sides', and counts as no value.", "A separate calculation of its harmonic spectrum, by frozen waves, found no imaginary mode at its own wavevectors."]}, "run_times": {"this_property": ["r²SCAN relaxation in a fixed cell, 9 runs (28 atoms, 120 k-points): from 16 s (2 steps) to 51 s (6 steps) on 16 vCPUs (AMD EPYC), summing to 5.2 min.", "r²SCAN DFPT Γ-point phonons with their ground state, 3 runs (28 atoms, 30 k-points): 58 to 62 s each on 16 vCPUs (AMD EPYC), summing to 3.0 min.", "Together these used 2.2 vCPU-hours."]}}